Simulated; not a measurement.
{"formula": "BaZnO2", "space_group": "R-3m", "property": "relaxed structure and formation energy", "method": {"name": "r²SCAN", "program": "dft", "known_error": "On oxides and halides in our tests, it missed measured formation enthalpies by 0.07 eV per atom and volumes by 1% on average. Its competing phases and elements may have used any of our builds. Put on one zero, their energies agreed within 0.13 meV per atom in nine of ten, but about one magnetic run in fifty ended in another state."}, "notes": ["A learned potential took the relaxation's first steps, and DFT finished it. No distortion of lower symmetry was looked for, except any that an order of spins or orbitals brings, so the crystal may be unstable against one.", "The hull is built from a list of measured and predicted phases of these elements, in the same method. Most of those were relaxed by a learned potential and then loosely by DFT, which in a few left the potential's cell as it was.", "The formation energy is relative to bcc Ba, hcp Zn and O₂ molecules.", "The gap in r²SCAN is typically 20 to 30% too narrow, by our tests."], "structure": {"cell": {"a": 4.107, "c": 18.247}, "sites": [["Ba", "3a", 0, 0, 0], ["Zn", "3b", 0, 0, 0.5], ["O", "6c", 0, 0, 0.4045]], "relaxed_in": "r²SCAN", "before_relaxation": {"source": "a calculated one from the Alexandria database", "space_group": "R-3m", "cell": {"a": 4.174, "c": 18.454}, "sites": [["Ba", "3a", 0, 0, 0], ["Zn", "3b", 0, 0, 0.5], ["O", "6c", 0, 0, 0.4041]]}}, "values": {"formation_energy_eV_per_atom": -2.107, "energy_above_hull_meV_per_atom": 155, "cohesive_energy_eV_per_atom": 4.4, "band_gap_eV": 2.85, "gap_is_direct": false, "least_direct_gap_eV": 3.54, "density_g_per_cm3": 4.39, "volume_Å3_per_atom": 22.21, "magnetic_order": "none", "dimensions_of_bonding": 3, "is_polar": false, "nearest_neighbours_Å": {"Zn–O": 1.74, "Ba–O": 2.7}, "neighbours": {"Ba": "6 O at 2.70 Å [BaO₆ octahedron, angles 81 to 99°]", "Zn": "2 O at 1.74 Å (180° apart)", "O": "1 Zn at 1.74 Å and 3 Ba at 2.70 Å"}, "shortest_distances_of_other_pairs_Å": {"Ba–Zn": 3.86}, "lowest_mixture_of_other_formulas": [{"formula": "Ba2ZnO3", "space_group": "C2/c", "share_of_atoms": 0.75, "formation_energy_eV_per_atom": -2.456, "structure_is_from": "the Materials Project"}, {"formula": "ZnO", "space_group": "P6_3mc", "share_of_atoms": 0.25, "formation_energy_eV_per_atom": -1.636, "structure_is_from": "the Materials Project"}], "energy_above_that_mixture_meV_per_atom": 144}, "measured": ["Measured on BaZnO2 (P3121): volume 17.00 Å³/atom (diffraction).", "Measured on BaZnO2 (P3121): volume 16.84 Å³/atom (diffraction)."], "notes_on_the_results": {"notes": ["Through its 6 O, Ba shares edges with 6 Ba. That count leaves out Zn.", "The crystal lies 155 meV per atom above another structure of this formula, a measured one (COD 1540010) in space group P3_121. That structure has a formation energy of −2.263 eV per atom and 16.8 Å³ per atom, and is listed with 12 atoms in its primitive cell. On its own mesh of k-points, that structure's gap is 2.9 eV in r²SCAN.", "The relaxed crystal is itself among the listed phases, one built by analogy with a form of BaHgO₂.", "No moments survive from a start with parallel spins.", "The band gap is indirect, from the zone-boundary point k = (0.5, 0, 0.5) to Γ. The least direct gap lies at a point near k = (0.03, 0, 0.48). Here k is in the reciprocal axes of the conventional cell."]}, "run_times": {"relaxation_and_ground_state": ["The learned potential PET-MAD, first guess at the structure, which DFT may not use (4 atoms): 12 s on 4 vCPUs (AMD EPYC).", "r²SCAN single point, 2 runs (4 atoms): 5 s (500 k-points) and 7 s (108 k-points, spin-polarised) on 4 vCPUs (AMD EPYC).", "r²SCAN relaxation (4 atoms, 108 k-points, 4 steps): 6 s on 4 vCPUs (AMD EPYC).", "r²SCAN single point with band energies, 4 runs (4 atoms, 108 k-points): from 6 s (bands at 15 k-points) to 8 s (bands at 91 k-points) on 4 vCPUs (AMD EPYC), summing to 27 s.", "Together these used 3.8 vCPU-minutes."]}}